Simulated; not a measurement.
{"formula": "YFeC2", "space_group": "Amm2", "property": "Bader charges", "method": {"name": "r²SCAN, with Bader's analysis of the density", "program": "our DFT code", "known_error": "In our tests on over 100 crystals, our DFT code's and VASP's mean charges of an element differed by 0.01 e in the median, and by about 0.3 e at most, in perchlorates, where our DFT code's match a calculation with all the electrons."}, "notes": ["A Bader charge is not an oxidation state: in a salt it's usually smaller, and in an alloy it also counts how the atoms share the space.", "Our own script averages the atoms' charges, and gives any maximum of the density on a bond between two like atoms of a non-metal or metalloid to those atoms.", "Electrons between the atoms, as in an electride, count as an atom's unless the density has a maximum there.", "The remaining notes are on the crystal's structure and ground state.", "r²SCAN puts the magnetic metals Cr, Fe and Co too low in energy beside many of their compounds, so one that has been made can seem unstable, most of all where that element is among its competing phases.", "r²SCAN can give a metal moments that are too large, or that the real one lacks, and can choose the wrong order."], "caution": "The crystal's structure or ground state is in some doubt; see the notes after the results.", "structure": {"cell": {"a": 3.745, "b": 4.521, "c": 5.886}, "sites": [["Y", "2a", 0, 0, 0], ["Fe", "2b", 0.5, 0, 0.4066], ["C", "4e", 0.5, 0.1562, 0.7169]], "relaxed_in": "r²SCAN", "starting_structure": "a calculated one from the Open Quantum Materials Database"}, "values": {"mean_charges_e": {"Y": 1.85, "Fe": 0.39, "C": -1.12}, "mean_basin_volumes_Å3": {"Y": 13.8, "Fe": 12.7, "C": 11.6}}, "ground_state": {"method": "r²SCAN", "program": "our DFT code", "energy_above_hull_meV_per_atom": 28, "magnetic_order": "antiferromagnetic"}, "notes_on_the_results": {"notes": ["The remaining notes are on the crystal's structure and ground state.", "In its magnetic order, a distortion shifts atoms by up to 0.03 Å, which is averaged out in the structure that is given."]}, "run_times": {"this_property": ["Our DFT code, r²SCAN single point with Bader charges (16 atoms, 1,152 k-points, spin-polarised): 91 s on 16 vCPUs (AMD EPYC)."]}}